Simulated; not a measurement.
{"formula": "RbZnScCl6", "space_group": "P-31c", "property": "spin–orbit splittings at the band edges", "method": {"name": "r²SCAN with spin–orbit coupling", "program": "dft", "known_error": "In our tests on 11 semiconductors with no atom heavier than tellurium, r²SCAN's split-off energies were typically 5% under the measured ones (in Carrier and Wei, arXiv:cond-mat/0403409), while its gaps are usually too narrow, and its spin splittings have had only one test against measurement (Sakano et al., arXiv:1205.3005)."}, "notes": ["The bands, and so the gap, were made self-consistent with spin–orbit coupling, with no atom moved.", "The crystal has an inversion, which with time reversal keeps every level twofold, so no band's spins are split.", "The remaining notes are on the crystal's structure and ground state.", "The gap of a halide in r²SCAN+rVV10 is typically 25 to 35% too narrow, by our tests."], "values": {"r²SCAN_gap_without_the_coupling_eV": 4.21, "r²SCAN_gap_with_the_coupling_eV": 4.18, "valence_top_at": "Γ", "conduction_bottom_at": "Γ", "valence_spin_splitting_meV": 0, "valence_spin_splitting_coefficient_α_eV_Å": 0, "conduction_spin_splitting_meV": 0, "conduction_spin_splitting_coefficient_α_eV_Å": 0}, "structure": {"cell": {"a": 6.407, "c": 14.458}, "sites": [["Rb", "2b", 0, 0, 0], ["Zn", "2c", "1/3", "2/3", 0.25], ["Sc", "2d", "2/3", "1/3", 0.25], ["Cl", "12i", 0.0037, 0.3722, 0.1519]], "relaxed_in": "r²SCAN+rVV10", "starting_structure": "a calculated one from the Alexandria database"}, "ground_state": {"method": "r²SCAN+rVV10", "program": "dft", "energy_above_hull_meV_per_atom": 32, "magnetic_order": "none"}, "notes_on_the_results": {"notes": ["Without the coupling, neither edge is a threefold level that lies clear of the other bands, so no split-off energy is given."]}, "run_times": {"this_property": ["r²SCAN single point, 2 runs (18 atoms): 15 s (32 k-points) and 17 s (108 k-points) on 4 vCPUs.", "r²SCAN single point with band energies (18 atoms, 32 k-points, bands at 38 k-points): 4 s on 16 vCPUs (AMD EPYC).", "r²SCAN single point with band energies (18 atoms, 32 k-points, bands at 15 k-points): 22 s on 4 vCPUs (Intel Xeon).", "r²SCAN+SOC single point with band energies (18 atoms, 32 k-points, with a search for the band edges over many further k-points): 17 s on 16 vCPUs (Intel Xeon).", "Together these used 9.2 vCPU-minutes."]}}